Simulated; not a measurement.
{"formula": "AgRhO2", "space_group": "R-3m", "property": "point defect", "of": {"defect": "interstitial Rh"}, "method": {"name": "HSE06 supercell at one k-point, with the atoms held where r²SCAN left them after a search in PBEsol, and corrected for its size", "program": "VASP 6.6.1, with our DFT code for the band gap and the permittivities, and pydefect 0.10.1 for the correction", "known_error": "This sort of defect wasn't checked systematically, but donors' levels deeper than 0.1 eV were 0.3 eV from measured ones on average, and anion vacancies' 0.5 eV."}, "notes": ["Charges from +3 to −1 were calculated, in a supercell of 72 atoms whose images lie 9.9 Å apart. There, at one mean-value k-point, away from Γ, VASP relaxed 21 defect structures with PBEsol, and then, with r²SCAN, the best at each charge that the defect held. A relaxation stops, often at its first step in the second functional, once it is predicted to gain under 4 meV more in the first or 8 meV in the second, and that gain is counted. One that runs out of steps may have up to 50 meV left. The size correction (after Kumagai and Oba) uses a static permittivity of 11.8 to 12.4 by axis.", "VASP then ran HSE06 on five of the defect's structures and on the perfect cell, with the atoms held. Those are the states that were stable in r²SCAN or might become so, with any other spin that lay lowest in PBEsol but that neither of the two could hold, and the hybrid hasn't tested any other charge. The valence-band top is the perfect cell's highest level, moved by r²SCAN's step from its k-point to the true top, and the gap of 2.1 eV is HSE06's by our DFT code.", "Where Rh has a partly filled d or f shell, its levels are less sure, since its structures and spins come from semilocal functionals, and a hybrid too can misplace such a shell.", "The remaining notes are on the crystal's structure and ground state.", "r²SCAN puts Cu's and Ag's filled d levels too high, so such a compound's gap is typically 0.8 to 1.5 eV too narrow, and can close."], "caution": "Some of these results are doubtful; see the notes after them.", "structure": {"cell": {"a": 3.075, "c": 18.684}, "sites": [["Ag", "3a", 0, 0, 0], ["Rh", "3b", 0, 0, 0.5], ["O", "6c", 0, 0, 0.1126]], "relaxed_in": "r²SCAN", "starting_structure": "a calculated one from the Materials Project"}, "values": {"host_band_gap_eV": 2.11, "stable_charges": null, "transition_levels": [{"charges": "+1/0", "above_valence_band_eV": null, "below_conduction_band_eV": null}, {"charges": "0/-1", "above_valence_band_eV": 1.16, "below_conduction_band_eV": 0.95}]}, "ground_state": {"method": "r²SCAN", "program": "our DFT code", "energy_above_hull_meV_per_atom": 0, "magnetic_order": "none"}, "notes_on_the_results": {"notes": ["The study in r²SCAN has these doubts. A separate search, for the crystal's doping limits, found this defect lower, with a formation energy at the valence-band top of 3.18 eV at a charge of +2. So which charges are stable isn't settled, nor is any level or energy that this undercuts. The hybrid ran only on its structures, so a level beside a charge of +3, +2 and +1 isn't settled here either.", "As the Fermi level rises through the gap, the defect's charge seems to go from +1 to 0, then −1. (+1/0) isn't settled, and came out 0.88 eV above the valence-band top and 1.23 eV below the conduction-band bottom. (0/−1) lies 1.16 eV above the valence-band top and 0.95 eV below the conduction-band bottom.", "Counting from the valence-band top, the study from r²SCAN's energies, in the same gap, has (+3/+1) at 0.30 eV; (+1/0) at 1.15 eV; (0/−1) at 1.18 eV. Not all of that study's levels are settled.", "At a charge of +1, with two unpaired electrons and 78% of the atoms' spin on two Rh, it has 3 O at 1.95 to 2.19 Å, and one Rh atom has moved 1.3 Å away from it. At a charge of 0, with one unpaired electron and 83% of the atoms' spin on two Rh, it has 3 O at 1.97 to 2.17 Å, and one Rh atom has moved 1.3 Å away from it. At a charge of −1, it has 2 O at 2.01 to 2.07 Å, and one Ag atom has moved 2.3 Å away from it.", "At a charge of +2, HSE06 leaves a force of 1.0 eV/Å, net of any in the perfect cell, on an atom of a localised state that misses being stable by 0.16 eV, so that state might gain up to some tenths of an eV by relaxing.", "Each charge's spin was chosen at a k-point that splits degenerate levels, and in PBEsol unless another came close there, so a higher one may be the true one. Only its likeliest places were calculated, so a lower one may have been missed. At a charge of −1 it has pushed one Ag so far that it may have taken that atom's site, and left that atom as the interstitial. The two may then cost less apart. Only the nearest neighbours are listed, so longer bonds may be left out."]}, "run_times": {"this_property": ["Our DFT code, r²SCAN single point (4 atoms, 256 k-points): 4 s on 4 vCPUs (AMD EPYC).", "Our DFT code, HSE06 single point with band energies (4 atoms, 432 k-points, bands at 4 k-points): 52 s on 16 vCPUs (AMD EPYC).", "Our DFT code, r²SCAN single point with band energies (4 atoms, 432 k-points, bands at 4 k-points): 4 s on 4 vCPUs (AMD EPYC).", "Our DFT code, r²SCAN DFPT Γ-point phonons, permittivity and Born charges with their ground state (4 atoms, 400 k-points, further k-points of its own for the field's response): 33 s on 4 vCPUs (Intel Xeon).", "pydefect, finite-size charge corrections, 27 runs: 2 to 3 s each on 4 vCPUs, summing to 64 s.", "Its runs, timed or not, include those on the perfect crystal, and the semilocal search for the defect's structures."]}}